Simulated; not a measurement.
{"series": "H beside an impurity on one Si site of Si (at Si145) in a stack of Si₀.₇₅Ge₀.₂₅ on Si(001), by the impurity", "what_changes": "the impurity", "about": "These values are gathered from the members' own records, and the series may have further members that aren't given here. A pair of members is compared in the methods that have both. The methods disagree on it if two put it in opposite orders, each by more than any stated margin, and it's otherwise too close to tell if one is within that margin. Signs are counted likewise. A percentage is null where the mean size is within the margin. Agreement between methods doesn't show that they're right.", "quantities": [{"quantity": "the binding energy against the free atoms or radicals, in eV, with the Fermi level at mid-gap in Si₀.₇₅Ge₀.₂₅", "methods_and_checks": ["Plane-wave PAW DFT, with waves that fade out about a cutoff of 510 eV and end at 561, the one k-point (¼, ¼, ¼) and 0.01 eV of Gaussian smearing. The meta-GGA r²SCAN and the screened hybrid HSE06 each relaxed all the atoms, at a fixed lattice. The learned potential PET-MAD proposed the forms. Each defect is in its lowest held charge, and a group such as OH is whole unless a note says otherwise. A layer's band edges are calculated apart, in the same functional on a k-mesh, and lined up by the potential at its inner atoms. They are the bulk material's, and lack a thin layer's confinement, though a monolayer's are those of the lone sheet. A crystal's have r²SCAN's shift from spin–orbit coupling, which nothing else has, and a glass's lie in the tails of its bands. Against 10 measured activation energies of H₂'s reaction with dangling bonds and of the H's loss, with zero-point terms, HSE06 was 0.35 eV off on average (16% of their size). That missed our marks, but beat predicting no change between like cases. The others' mean misses were: HISS 0.36 eV (17%), r²SCAN 0.39 eV (18%). At the Si and Ge of a channel, its barriers counted from H₂ in the gas were on average 0.33 eV too low (21%), and its energies to free an H atom 0.48 eV too high (18%). Some of the measured barriers count from H₂ dissolved in the oxide, which could move that first error by 0.1 eV (6%) either way. Those are all in Si, SiGe, SiC or SiO₂, and no other material's, passivant's or step's energy was checked. r²SCAN's anharmonic X–H stretches were on average 2.6% from 12 measured ones, some of them on free surfaces. That failed our check, as it did no better between like cases than predicting no change. Against 10 measured levels of dangling bonds at Si and SiC under SiO₂, HSE06 was 0.58 eV off on average (28% of the gap). That failed our check, as it did no better between like cases than predicting no change. On Si its +1/0 levels were on average 0.31 eV too low (28%), and its 0/−1 levels 0.13 eV too high (12%). On SiC those of a C adatom over a second-layer C, which may not be the measured centre, were 2.01 eV too high (62%). Against 46 measured levels of main-group defects in bulk crystals, placed in the middle of such stacks' channels, HSE06 gave a value for 43, and was 0.13 eV off on average (7% of the gap). That missed our marks, but beat predicting no change between like cases. Against 24 measured levels of transition metals placed likewise, HSE06 was 0.18 eV off on average (13% of the gap). That passed our check. Against 7 measured valence offsets of heterojunctions, HSE06 was 0.12 eV off on average (23% of their size). That missed our marks, but beat predicting no change between like cases. HSE06's isotropic hyperfine couplings were a median of 22% from 9 measured ones. That missed our marks, but beat predicting no change between like cases. For Si₀.₇₅Ge₀.₂₅ on Si(001), the HSE06 barrier for holes from Si₀.₇₅Ge₀.₂₅ into Si, as a mean over its interfaces, is 0.04 eV (21%) over the median of 4 laboratories' measurements."], "members": [{"member": "B", "note": "At mid-gap HSE06 has the charge −1 when bare, and 0 with the passivant. In HSE06's charge −1 and −2 the passivant isn't bonded to B241, as it is in the rest. A level between the two sorts moves the passivant, which may have a barrier.", "HSE06": 1.55, "HISS": 1.7, "r²SCAN": 1.6}, {"member": "C", "HSE06": 1.65, "HISS": 1.76, "r²SCAN": 1.76}, {"member": "In", "note": "At mid-gap HSE06 has the charge −1 when bare, and 0 with the passivant. In HSE06's charge −1 and −2 the passivant isn't bonded to In241, as it is in the rest. A level between the two sorts moves the passivant, which may have a barrier. Bare: In HSE06's charge 0 the unpaired carrier is diffuse, with 45% of its spin near the defect and at most 12% on any atom, and the level 0/−1 lies near or past a band edge. So that may be a shallow state which this small cell confines, and whose depth it can't give.", "HSE06": 1.67, "HISS": 1.75, "r²SCAN": 1.69}, {"member": "N", "HSE06": 2.93, "HISS": 3.01, "r²SCAN": 2.93}, {"member": "S", "note": "At mid-gap HSE06 has the charge +1 when bare, and +1 with the passivant. With the passivant: In HSE06's charge 0 the unpaired carrier is diffuse, with 46% of its spin near the defect and at most 11% on any atom, and the level +1/0 lies near or past a band edge. So that may be a shallow state which this small cell confines, and whose depth it can't give.", "HSE06": 2.54, "HISS": 2.64, "r²SCAN": 2.51}], "agreement": {"margin": 0.05, "all methods": {"on_each_member's_sign": {"agree": 5, "disagree": 0}, "on_each_pair's_order": {"agree": 8, "disagree": 0, "too_close_to_tell": 2}}, "HISS against HSE06": {"on_each_member's_sign": {"agree": 5, "disagree": 0}, "on_each_pair's_order": {"agree": 8, "disagree": 0, "too_close_to_tell": 2}, "mean_difference": 0.104, "mean_absolute_difference_as_percent_of_the_mean_size": 5.0, "mean_absolute_difference_in_changes_between_members_as_percent_of_their_mean_size": 4.7}, "r²SCAN against HSE06": {"on_each_member's_sign": {"agree": 5, "disagree": 0}, "on_each_pair's_order": {"agree": 9, "disagree": 0, "too_close_to_tell": 1}, "mean_difference": 0.03, "mean_absolute_difference_as_percent_of_the_mean_size": 2.0, "mean_absolute_difference_in_changes_between_members_as_percent_of_their_mean_size": 9.0}}}, {"quantity": "the energy that passivation takes up, in eV, with atoms exchanged with their elements and the Fermi level at mid-gap in Si₀.₇₅Ge₀.₂₅", "methods_and_checks": ["Plane-wave PAW DFT, with waves that fade out about a cutoff of 510 eV and end at 561, the one k-point (¼, ¼, ¼) and 0.01 eV of Gaussian smearing. The meta-GGA r²SCAN and the screened hybrid HSE06 each relaxed all the atoms, at a fixed lattice. The learned potential PET-MAD proposed the forms. Each defect is in its lowest held charge, and a group such as OH is whole unless a note says otherwise. A layer's band edges are calculated apart, in the same functional on a k-mesh, and lined up by the potential at its inner atoms. They are the bulk material's, and lack a thin layer's confinement, though a monolayer's are those of the lone sheet. A crystal's have r²SCAN's shift from spin–orbit coupling, which nothing else has, and a glass's lie in the tails of its bands. Against 10 measured activation energies of H₂'s reaction with dangling bonds and of the H's loss, with zero-point terms, HSE06 was 0.35 eV off on average (16% of their size). That missed our marks, but beat predicting no change between like cases. The others' mean misses were: HISS 0.36 eV (17%), r²SCAN 0.39 eV (18%). At the Si and Ge of a channel, its barriers counted from H₂ in the gas were on average 0.33 eV too low (21%), and its energies to free an H atom 0.48 eV too high (18%). Some of the measured barriers count from H₂ dissolved in the oxide, which could move that first error by 0.1 eV (6%) either way. Those are all in Si, SiGe, SiC or SiO₂, and no other material's, passivant's or step's energy was checked. r²SCAN's anharmonic X–H stretches were on average 2.6% from 12 measured ones, some of them on free surfaces. That failed our check, as it did no better between like cases than predicting no change. Against 10 measured levels of dangling bonds at Si and SiC under SiO₂, HSE06 was 0.58 eV off on average (28% of the gap). That failed our check, as it did no better between like cases than predicting no change. On Si its +1/0 levels were on average 0.31 eV too low (28%), and its 0/−1 levels 0.13 eV too high (12%). On SiC those of a C adatom over a second-layer C, which may not be the measured centre, were 2.01 eV too high (62%). Against 46 measured levels of main-group defects in bulk crystals, placed in the middle of such stacks' channels, HSE06 gave a value for 43, and was 0.13 eV off on average (7% of the gap). That missed our marks, but beat predicting no change between like cases. Against 24 measured levels of transition metals placed likewise, HSE06 was 0.18 eV off on average (13% of the gap). That passed our check. Against 7 measured valence offsets of heterojunctions, HSE06 was 0.12 eV off on average (23% of their size). That missed our marks, but beat predicting no change between like cases. HSE06's isotropic hyperfine couplings were a median of 22% from 9 measured ones. That missed our marks, but beat predicting no change between like cases. For Si₀.₇₅Ge₀.₂₅ on Si(001), the HSE06 barrier for holes from Si₀.₇₅Ge₀.₂₅ into Si, as a mean over its interfaces, is 0.04 eV (21%) over the median of 4 laboratories' measurements."], "members": [{"member": "B", "note": "At mid-gap HSE06 has the charge −1 when bare, and 0 with the passivant. In HSE06's charge −1 and −2 the passivant isn't bonded to B241, as it is in the rest. A level between the two sorts moves the passivant, which may have a barrier.", "HSE06": 0.71, "HISS": 0.57, "r²SCAN": 0.74}, {"member": "C", "HSE06": 0.61, "HISS": 0.51, "r²SCAN": 0.57}, {"member": "In", "note": "At mid-gap HSE06 has the charge −1 when bare, and 0 with the passivant. In HSE06's charge −1 and −2 the passivant isn't bonded to In241, as it is in the rest. A level between the two sorts moves the passivant, which may have a barrier. Bare: In HSE06's charge 0 the unpaired carrier is diffuse, with 45% of its spin near the defect and at most 12% on any atom, and the level 0/−1 lies near or past a band edge. So that may be a shallow state which this small cell confines, and whose depth it can't give.", "HSE06": 0.6, "HISS": 0.51, "r²SCAN": 0.65}, {"member": "N", "HSE06": -0.67, "HISS": -0.75, "r²SCAN": -0.6}, {"member": "S", "note": "At mid-gap HSE06 has the charge +1 when bare, and +1 with the passivant. With the passivant: In HSE06's charge 0 the unpaired carrier is diffuse, with 46% of its spin near the defect and at most 11% on any atom, and the level +1/0 lies near or past a band edge. So that may be a shallow state which this small cell confines, and whose depth it can't give.", "HSE06": -0.28, "HISS": -0.37, "r²SCAN": -0.18}], "agreement": {"margin": 0.05, "all methods": {"on_each_member's_sign": {"agree": 5, "disagree": 0}, "on_each_pair's_order": {"agree": 9, "disagree": 0, "too_close_to_tell": 1}}, "HISS against HSE06": {"on_each_member's_sign": {"agree": 5, "disagree": 0}, "on_each_pair's_order": {"agree": 9, "disagree": 0, "too_close_to_tell": 1}, "mean_difference": -0.1, "mean_absolute_difference_as_percent_of_the_mean_size": 17.4, "mean_absolute_difference_in_changes_between_members_as_percent_of_their_mean_size": 3.6}, "r²SCAN against HSE06": {"on_each_member's_sign": {"agree": 5, "disagree": 0}, "on_each_pair's_order": {"agree": 9, "disagree": 0, "too_close_to_tell": 1}, "mean_difference": 0.042, "mean_absolute_difference_as_percent_of_the_mean_size": 10.1, "mean_absolute_difference_in_changes_between_members_as_percent_of_their_mean_size": 8.8}}}, {"quantity": "the level 0/−1 with the passivant, in eV over the valence edge of Si₀.₇₅Ge₀.₂₅", "methods_and_checks": ["Plane-wave PAW DFT, with waves that fade out about a cutoff of 510 eV and end at 561, the one k-point (¼, ¼, ¼) and 0.01 eV of Gaussian smearing. The meta-GGA r²SCAN and the screened hybrid HSE06 each relaxed all the atoms, at a fixed lattice. The learned potential PET-MAD proposed the forms. Each defect is in its lowest held charge, and a group such as OH is whole unless a note says otherwise. A layer's band edges are calculated apart, in the same functional on a k-mesh, and lined up by the potential at its inner atoms. They are the bulk material's, and lack a thin layer's confinement, though a monolayer's are those of the lone sheet. A crystal's have r²SCAN's shift from spin–orbit coupling, which nothing else has, and a glass's lie in the tails of its bands. Against 10 measured activation energies of H₂'s reaction with dangling bonds and of the H's loss, with zero-point terms, HSE06 was 0.35 eV off on average (16% of their size). That missed our marks, but beat predicting no change between like cases. The others' mean misses were: HISS 0.36 eV (17%), r²SCAN 0.39 eV (18%). At the Si and Ge of a channel, its barriers counted from H₂ in the gas were on average 0.33 eV too low (21%), and its energies to free an H atom 0.48 eV too high (18%). Some of the measured barriers count from H₂ dissolved in the oxide, which could move that first error by 0.1 eV (6%) either way. Those are all in Si, SiGe, SiC or SiO₂, and no other material's, passivant's or step's energy was checked. r²SCAN's anharmonic X–H stretches were on average 2.6% from 12 measured ones, some of them on free surfaces. That failed our check, as it did no better between like cases than predicting no change. Against 10 measured levels of dangling bonds at Si and SiC under SiO₂, HSE06 was 0.58 eV off on average (28% of the gap). That failed our check, as it did no better between like cases than predicting no change. On Si its +1/0 levels were on average 0.31 eV too low (28%), and its 0/−1 levels 0.13 eV too high (12%). On SiC those of a C adatom over a second-layer C, which may not be the measured centre, were 2.01 eV too high (62%). Against 46 measured levels of main-group defects in bulk crystals, placed in the middle of such stacks' channels, HSE06 gave a value for 43, and was 0.13 eV off on average (7% of the gap). That missed our marks, but beat predicting no change between like cases. Against 24 measured levels of transition metals placed likewise, HSE06 was 0.18 eV off on average (13% of the gap). That passed our check. Against 7 measured valence offsets of heterojunctions, HSE06 was 0.12 eV off on average (23% of their size). That missed our marks, but beat predicting no change between like cases. HSE06's isotropic hyperfine couplings were a median of 22% from 9 measured ones. That missed our marks, but beat predicting no change between like cases. For Si₀.₇₅Ge₀.₂₅ on Si(001), the HSE06 barrier for holes from Si₀.₇₅Ge₀.₂₅ into Si, as a mean over its interfaces, is 0.04 eV (21%) over the median of 4 laboratories' measurements."], "members": [{"member": "B", "note": "In HSE06 these two charges are never the lowest together. In HSE06's charge −1 and −2 the passivant isn't bonded to B241, as it is in the rest. A level between the two sorts moves the passivant, which may have a barrier.", "HSE06": 1.68, "HISS": 2.1, "TASK": 1.68, "r²SCAN": 1.41}, {"member": "C", "HSE06": 0.8, "HISS": 1.09, "TASK": 0.65, "r²SCAN": 0.53}, {"member": "In", "note": "In HSE06 these two charges are never the lowest together. In HSE06's charge −1 and −2 the passivant isn't bonded to In241, as it is in the rest. A level between the two sorts moves the passivant, which may have a barrier. Bare: In HSE06's charge 0 the unpaired carrier is diffuse, with 45% of its spin near the defect and at most 12% on any atom, and the level 0/−1 lies near or past a band edge. So that may be a shallow state which this small cell confines, and whose depth it can't give.", "HSE06": 1.78, "HISS": 2.14, "TASK": 1.79, "r²SCAN": 1.48}], "agreement": {"margin": 0.05, "HISS against HSE06": {"on_each_member's_sign": {"agree": 3, "disagree": 0}, "on_each_pair's_order": {"agree": 2, "disagree": 0, "too_close_to_tell": 1}, "mean_difference": 0.357, "mean_absolute_difference_as_percent_of_the_mean_size": 25.1, "mean_absolute_difference_in_changes_between_members_as_percent_of_their_mean_size": 13.3}, "TASK against HSE06": {"on_each_member's_sign": {"agree": 3, "disagree": 0}, "on_each_pair's_order": {"agree": 3, "disagree": 0}, "mean_difference": -0.0467, "mean_absolute_difference_as_percent_of_the_mean_size": 3.8, "mean_absolute_difference_in_changes_between_members_as_percent_of_their_mean_size": 16.3}, "r²SCAN against HSE06": {"on_each_member's_sign": {"agree": 3, "disagree": 0}, "on_each_pair's_order": {"agree": 3, "disagree": 0}, "mean_difference": -0.28, "mean_absolute_difference_as_percent_of_the_mean_size": 19.7, "mean_absolute_difference_in_changes_between_members_as_percent_of_their_mean_size": 3.1}}}, {"quantity": "the level 0/−2 with the passivant, in eV over the valence edge of Si₀.₇₅Ge₀.₂₅", "methods_and_checks": ["Plane-wave PAW DFT, with waves that fade out about a cutoff of 510 eV and end at 561, the one k-point (¼, ¼, ¼) and 0.01 eV of Gaussian smearing. The meta-GGA r²SCAN and the screened hybrid HSE06 each relaxed all the atoms, at a fixed lattice. The learned potential PET-MAD proposed the forms. Each defect is in its lowest held charge, and a group such as OH is whole unless a note says otherwise. A layer's band edges are calculated apart, in the same functional on a k-mesh, and lined up by the potential at its inner atoms. They are the bulk material's, and lack a thin layer's confinement, though a monolayer's are those of the lone sheet. A crystal's have r²SCAN's shift from spin–orbit coupling, which nothing else has, and a glass's lie in the tails of its bands. Against 10 measured activation energies of H₂'s reaction with dangling bonds and of the H's loss, with zero-point terms, HSE06 was 0.35 eV off on average (16% of their size). That missed our marks, but beat predicting no change between like cases. The others' mean misses were: HISS 0.36 eV (17%), r²SCAN 0.39 eV (18%). At the Si and Ge of a channel, its barriers counted from H₂ in the gas were on average 0.33 eV too low (21%), and its energies to free an H atom 0.48 eV too high (18%). Some of the measured barriers count from H₂ dissolved in the oxide, which could move that first error by 0.1 eV (6%) either way. Those are all in Si, SiGe, SiC or SiO₂, and no other material's, passivant's or step's energy was checked. r²SCAN's anharmonic X–H stretches were on average 2.6% from 12 measured ones, some of them on free surfaces. That failed our check, as it did no better between like cases than predicting no change. Against 10 measured levels of dangling bonds at Si and SiC under SiO₂, HSE06 was 0.58 eV off on average (28% of the gap). That failed our check, as it did no better between like cases than predicting no change. On Si its +1/0 levels were on average 0.31 eV too low (28%), and its 0/−1 levels 0.13 eV too high (12%). On SiC those of a C adatom over a second-layer C, which may not be the measured centre, were 2.01 eV too high (62%). Against 46 measured levels of main-group defects in bulk crystals, placed in the middle of such stacks' channels, HSE06 gave a value for 43, and was 0.13 eV off on average (7% of the gap). That missed our marks, but beat predicting no change between like cases. Against 24 measured levels of transition metals placed likewise, HSE06 was 0.18 eV off on average (13% of the gap). That passed our check. Against 7 measured valence offsets of heterojunctions, HSE06 was 0.12 eV off on average (23% of their size). That missed our marks, but beat predicting no change between like cases. HSE06's isotropic hyperfine couplings were a median of 22% from 9 measured ones. That missed our marks, but beat predicting no change between like cases. For Si₀.₇₅Ge₀.₂₅ on Si(001), the HSE06 barrier for holes from Si₀.₇₅Ge₀.₂₅ into Si, as a mean over its interfaces, is 0.04 eV (21%) over the median of 4 laboratories' measurements."], "members": [{"member": "B", "note": "In HSE06's charge −1 and −2 the passivant isn't bonded to B241, as it is in the rest. A level between the two sorts moves the passivant, which may have a barrier.", "HSE06": 1.07, "HISS": 1.39, "TASK": 1.02, "r²SCAN": 0.84}, {"member": "In", "note": "In HSE06's charge −1 and −2 the passivant isn't bonded to In241, as it is in the rest. A level between the two sorts moves the passivant, which may have a barrier. Bare: In HSE06's charge 0 the unpaired carrier is diffuse, with 45% of its spin near the defect and at most 12% on any atom, and the level 0/−1 lies near or past a band edge. So that may be a shallow state which this small cell confines, and whose depth it can't give.", "HSE06": 1.16, "HISS": 1.45, "TASK": 1.11, "r²SCAN": 0.91}], "agreement": {"margin": 0.05, "HISS against HSE06": {"on_each_member's_sign": {"agree": 2, "disagree": 0}, "on_each_pair's_order": {"agree": 1, "disagree": 0}, "mean_difference": 0.305, "mean_absolute_difference_as_percent_of_the_mean_size": 27.4, "mean_absolute_difference_in_changes_between_members_as_percent_of_their_mean_size": 33.3}, "TASK against HSE06": {"on_each_member's_sign": {"agree": 2, "disagree": 0}, "on_each_pair's_order": {"agree": 1, "disagree": 0}, "mean_difference": -0.05, "mean_absolute_difference_as_percent_of_the_mean_size": 4.5, "mean_absolute_difference_in_changes_between_members_as_percent_of_their_mean_size": 0.0}, "r²SCAN against HSE06": {"on_each_member's_sign": {"agree": 2, "disagree": 0}, "on_each_pair's_order": {"agree": 1, "disagree": 0}, "mean_difference": -0.24, "mean_absolute_difference_as_percent_of_the_mean_size": 21.5, "mean_absolute_difference_in_changes_between_members_as_percent_of_their_mean_size": 22.2}}}, {"quantity": "the level −1/−2 with the passivant, in eV over the valence edge of Si₀.₇₅Ge₀.₂₅", "methods_and_checks": ["Plane-wave PAW DFT, with waves that fade out about a cutoff of 510 eV and end at 561, the one k-point (¼, ¼, ¼) and 0.01 eV of Gaussian smearing. The meta-GGA r²SCAN and the screened hybrid HSE06 each relaxed all the atoms, at a fixed lattice. The learned potential PET-MAD proposed the forms. Each defect is in its lowest held charge, and a group such as OH is whole unless a note says otherwise. A layer's band edges are calculated apart, in the same functional on a k-mesh, and lined up by the potential at its inner atoms. They are the bulk material's, and lack a thin layer's confinement, though a monolayer's are those of the lone sheet. A crystal's have r²SCAN's shift from spin–orbit coupling, which nothing else has, and a glass's lie in the tails of its bands. Against 10 measured activation energies of H₂'s reaction with dangling bonds and of the H's loss, with zero-point terms, HSE06 was 0.35 eV off on average (16% of their size). That missed our marks, but beat predicting no change between like cases. The others' mean misses were: HISS 0.36 eV (17%), r²SCAN 0.39 eV (18%). At the Si and Ge of a channel, its barriers counted from H₂ in the gas were on average 0.33 eV too low (21%), and its energies to free an H atom 0.48 eV too high (18%). Some of the measured barriers count from H₂ dissolved in the oxide, which could move that first error by 0.1 eV (6%) either way. Those are all in Si, SiGe, SiC or SiO₂, and no other material's, passivant's or step's energy was checked. r²SCAN's anharmonic X–H stretches were on average 2.6% from 12 measured ones, some of them on free surfaces. That failed our check, as it did no better between like cases than predicting no change. Against 10 measured levels of dangling bonds at Si and SiC under SiO₂, HSE06 was 0.58 eV off on average (28% of the gap). That failed our check, as it did no better between like cases than predicting no change. On Si its +1/0 levels were on average 0.31 eV too low (28%), and its 0/−1 levels 0.13 eV too high (12%). On SiC those of a C adatom over a second-layer C, which may not be the measured centre, were 2.01 eV too high (62%). Against 46 measured levels of main-group defects in bulk crystals, placed in the middle of such stacks' channels, HSE06 gave a value for 43, and was 0.13 eV off on average (7% of the gap). That missed our marks, but beat predicting no change between like cases. Against 24 measured levels of transition metals placed likewise, HSE06 was 0.18 eV off on average (13% of the gap). That passed our check. Against 7 measured valence offsets of heterojunctions, HSE06 was 0.12 eV off on average (23% of their size). That missed our marks, but beat predicting no change between like cases. HSE06's isotropic hyperfine couplings were a median of 22% from 9 measured ones. That missed our marks, but beat predicting no change between like cases. For Si₀.₇₅Ge₀.₂₅ on Si(001), the HSE06 barrier for holes from Si₀.₇₅Ge₀.₂₅ into Si, as a mean over its interfaces, is 0.04 eV (21%) over the median of 4 laboratories' measurements."], "members": [{"member": "B", "note": "In HSE06 these two charges are never the lowest together. In HSE06's charge −1 and −2 the passivant isn't bonded to B241, as it is in the rest. A level between the two sorts moves the passivant, which may have a barrier.", "HSE06": 0.46, "HISS": 0.68, "TASK": 0.35, "r²SCAN": 0.27}, {"member": "In", "note": "In HSE06 these two charges are never the lowest together. In HSE06's charge −1 and −2 the passivant isn't bonded to In241, as it is in the rest. A level between the two sorts moves the passivant, which may have a barrier. Bare: In HSE06's charge 0 the unpaired carrier is diffuse, with 45% of its spin near the defect and at most 12% on any atom, and the level 0/−1 lies near or past a band edge. So that may be a shallow state which this small cell confines, and whose depth it can't give.", "HSE06": 0.54, "HISS": 0.75, "TASK": 0.42, "r²SCAN": 0.34}], "agreement": {"margin": 0.05, "HISS against HSE06": {"on_each_member's_sign": {"agree": 2, "disagree": 0}, "on_each_pair's_order": {"agree": 1, "disagree": 0}, "mean_difference": 0.215, "mean_absolute_difference_as_percent_of_the_mean_size": 43.0, "mean_absolute_difference_in_changes_between_members_as_percent_of_their_mean_size": 12.5}, "TASK against HSE06": {"on_each_member's_sign": {"agree": 2, "disagree": 0}, "on_each_pair's_order": {"agree": 1, "disagree": 0}, "mean_difference": -0.115, "mean_absolute_difference_as_percent_of_the_mean_size": 23.0, "mean_absolute_difference_in_changes_between_members_as_percent_of_their_mean_size": 12.5}, "r²SCAN against HSE06": {"on_each_member's_sign": {"agree": 2, "disagree": 0}, "on_each_pair's_order": {"agree": 1, "disagree": 0}, "mean_difference": -0.195, "mean_absolute_difference_as_percent_of_the_mean_size": 39.0, "mean_absolute_difference_in_changes_between_members_as_percent_of_their_mean_size": 12.5}}}, {"quantity": "the level +1/0 with the passivant, in eV over the valence edge of Si₀.₇₅Ge₀.₂₅", "methods_and_checks": ["Plane-wave PAW DFT, with waves that fade out about a cutoff of 510 eV and end at 561, the one k-point (¼, ¼, ¼) and 0.01 eV of Gaussian smearing. The meta-GGA r²SCAN and the screened hybrid HSE06 each relaxed all the atoms, at a fixed lattice. The learned potential PET-MAD proposed the forms. Each defect is in its lowest held charge, and a group such as OH is whole unless a note says otherwise. A layer's band edges are calculated apart, in the same functional on a k-mesh, and lined up by the potential at its inner atoms. They are the bulk material's, and lack a thin layer's confinement, though a monolayer's are those of the lone sheet. A crystal's have r²SCAN's shift from spin–orbit coupling, which nothing else has, and a glass's lie in the tails of its bands. Against 10 measured activation energies of H₂'s reaction with dangling bonds and of the H's loss, with zero-point terms, HSE06 was 0.35 eV off on average (16% of their size). That missed our marks, but beat predicting no change between like cases. The others' mean misses were: HISS 0.36 eV (17%), r²SCAN 0.39 eV (18%). At the Si and Ge of a channel, its barriers counted from H₂ in the gas were on average 0.33 eV too low (21%), and its energies to free an H atom 0.48 eV too high (18%). Some of the measured barriers count from H₂ dissolved in the oxide, which could move that first error by 0.1 eV (6%) either way. Those are all in Si, SiGe, SiC or SiO₂, and no other material's, passivant's or step's energy was checked. r²SCAN's anharmonic X–H stretches were on average 2.6% from 12 measured ones, some of them on free surfaces. That failed our check, as it did no better between like cases than predicting no change. Against 10 measured levels of dangling bonds at Si and SiC under SiO₂, HSE06 was 0.58 eV off on average (28% of the gap). That failed our check, as it did no better between like cases than predicting no change. On Si its +1/0 levels were on average 0.31 eV too low (28%), and its 0/−1 levels 0.13 eV too high (12%). On SiC those of a C adatom over a second-layer C, which may not be the measured centre, were 2.01 eV too high (62%). Against 46 measured levels of main-group defects in bulk crystals, placed in the middle of such stacks' channels, HSE06 gave a value for 43, and was 0.13 eV off on average (7% of the gap). That missed our marks, but beat predicting no change between like cases. Against 24 measured levels of transition metals placed likewise, HSE06 was 0.18 eV off on average (13% of the gap). That passed our check. Against 7 measured valence offsets of heterojunctions, HSE06 was 0.12 eV off on average (23% of their size). That missed our marks, but beat predicting no change between like cases. HSE06's isotropic hyperfine couplings were a median of 22% from 9 measured ones. That missed our marks, but beat predicting no change between like cases. For Si₀.₇₅Ge₀.₂₅ on Si(001), the HSE06 barrier for holes from Si₀.₇₅Ge₀.₂₅ into Si, as a mean over its interfaces, is 0.04 eV (21%) over the median of 4 laboratories' measurements."], "members": [{"member": "C", "HSE06": -0.04, "HISS": 0.05, "TASK": -0.24, "r²SCAN": -0.25}, {"member": "S", "note": "With the passivant: In HSE06's charge 0 the unpaired carrier is diffuse, with 46% of its spin near the defect and at most 11% on any atom, and the level +1/0 lies near or past a band edge. So that may be a shallow state which this small cell confines, and whose depth it can't give.", "HSE06": 0.77, "HISS": 1.04, "TASK": 0.65, "r²SCAN": 0.46}], "agreement": {"margin": 0.05, "HISS against HSE06": {"on_each_member's_sign": {"agree": 1, "disagree": 0, "too_close_to_tell": 1}, "on_each_pair's_order": {"agree": 1, "disagree": 0}, "mean_difference": 0.18, "mean_absolute_difference_as_percent_of_the_mean_size": 44.4, "mean_absolute_difference_in_changes_between_members_as_percent_of_their_mean_size": 22.2}, "TASK against HSE06": {"on_each_member's_sign": {"agree": 1, "disagree": 0, "too_close_to_tell": 1}, "on_each_pair's_order": {"agree": 1, "disagree": 0}, "mean_difference": -0.16, "mean_absolute_difference_as_percent_of_the_mean_size": 39.5, "mean_absolute_difference_in_changes_between_members_as_percent_of_their_mean_size": 9.9}, "r²SCAN against HSE06": {"on_each_member's_sign": {"agree": 1, "disagree": 0, "too_close_to_tell": 1}, "on_each_pair's_order": {"agree": 1, "disagree": 0}, "mean_difference": -0.26, "mean_absolute_difference_as_percent_of_the_mean_size": 64.2, "mean_absolute_difference_in_changes_between_members_as_percent_of_their_mean_size": 12.3}}}]}